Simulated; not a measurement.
{"formula": "BaTiO3", "space_group": "P4mm", "property": "barrier to an ion's migration", "of": {"ion": "O", "charge": -2, "mechanism": "vacancy", "path": "the easiest"}, "method": {"name": "r²SCAN in a supercell, on paths from nudged elastic bands in the learned potential PET-MAD", "program": "The DFT code, with UPET 0.3.1 and ASE 3.30 for the paths", "known_error": "For doubly charged ions in crystals without moments we have compared only four barriers with measurements, which plain r²SCAN missed by 0.1 to 0.3 eV, three of them too low."}, "notes": ["The barrier is the least energy, above the lowest form of one isolated vacancy, at which the hops that were found join into an endless path. The energy to make the vacancy, its binding to other defects, and zero-point motion are left out.", "The supercell has 80 atoms and repeats every 11.2 Å, with the crystal's lattice held. The vacancy is made by removing O²⁻, against a uniform background charge, so no polaron goes with it.", "The potential's own values come from structures that the learned potential PET-MAD relaxed and DFT didn't. The potential was trained on r²SCAN, and has no notion of charge.", "The limiting hop is that of DFT's path, and needn't be the one that sets the potential's own barrier.", "An element's sites are numbered in the order in which the structure lists them.", "Fixed settings of the search for hops, unless a run says otherwise: BFGS relaxes the defect's forms to 0.015 eV/Å or for 150 steps, whichever comes first. A band starts with 5 to 9 images between its ends, and has springs of 1 eV/Å² and the improved tangent. FIRE moves it to 0.3 eV/Å or for 25 steps, and then, with its top image climbing and looser limits for the others, to 0.04 eV/Å or for 80 steps. A band that passes a resting place is split there. A top image that hasn't settled is then moved on its own, by BFGS. A hop is given up if its ends relax to other places, if over 0.12 eV/Å is left on its top image, or if an atom jumps over 2.2 Å between images. In a larger cell BFGS relaxes each form and saddle to 0.01 eV/Å or for 110 steps, with a saddle kept from moving along its band. Any band still running 120 minutes into the search is stopped, and so is any relaxation at 180 minutes.", "Fixed settings of DFT's correction of a hop: it takes up to 10 quasi-Newton steps, which start from the potential's force constants and move no atom over 0.2 Å. They end once the next is predicted to change the energy by under 0.02 eV, or 0.06 after the last that is allowed, and that change is added. A saddle whose first forces reach 0.15 eV/Å (rms) is also tested by a step off it.", "The remaining notes are on the crystal's structure and ground state.", "The gap in r²SCAN is typically 20 to 30% too narrow, by our tests."], "caution": "Some of these results are doubtful; see the notes after them.", "structure": {"cell": {"a": 3.972, "c": 4.113}, "sites": [["Ba", "1a", 0, 0, 0], ["Ti", "1b", 0.5, 0.5, 0.4819], ["O", "1b", 0.5, 0.5, 0.0391], ["O", "2c", 0.5, 0, 0.5221]], "relaxed_in": "r²SCAN", "starting_structure": "a measured one from the Crystallography Open Database"}, "values": {"barrier_eV": 0.61, "path_crosses_the_crystal": "in the ab plane", "hops_calculated_in_DFT": [{"between": "O2 and O2", "length_Å": 2.81, "direction": "along ⟨110⟩", "saddle_above_the_lowest_form_eV": 0.61}, {"between": "O1 and O2", "length_Å": 2.81, "direction": "along ⟨101⟩", "saddle_above_the_lowest_form_eV": 0.67}, {"between": "O1 and O2", "length_Å": 2.91, "direction": "along ⟨101⟩", "saddle_above_the_lowest_form_eV": 0.74}], "energy_above_the_lowest_form_eV": {"O1": 0.0, "O2": 0.07}, "neighbours_of_the_moving_ion": {"at_the_limiting_saddle": "1 Ti at 1.75 Å and 2 Ba at 2.50 to 2.57 Å", "nearest_other_atom_there": "O at 2.66 Å", "nearest_Ti_there_had_they_not_moved": "1.47 Å", "nearest_Ti_when_it_is_on_its_lattice_site": "2 at 1.99 Å"}, "by_the_learned_potential_alone": {"barrier_without_size_correction_eV": 0.84, "energies_along_the_limiting_hop_without_size_correction_eV": [0.15, 0.36, 0.74, 0.88, 0.68, 0.32, 0.15], "limiting_hop_bows_by_Å": 0.0}}, "ground_state": {"method": "r²SCAN", "program": "dft", "energy_above_hull_meV_per_atom": 0, "magnetic_order": "none"}, "notes_on_the_results": {"notes": ["In PET-MAD the perfect supercell is slightly unstable: relaxed from small random shifts, its atoms end up to 0.08 Å from their sites, and its energy falls by 1.3 meV per atom, or 0.11 eV in all. The hops are those of the distorted supercell, with one of each kind standing for the rest.", "As the potential relaxes it in this supercell, without DFT, the vacancy is lowest at O1. It is 0.15 eV higher at O2.", "The barrier isn't corrected for the strain between the defect and its periodic copies, which is often worth 0.1 eV. The potential's correction, from a cell of 320 atoms (15.9 Å), wasn't applied, since the potential is too far from r²SCAN here. By a sum over point charges, the charge's interaction with its copies makes the barrier too high by about 0.5 eV divided by the static permittivity, which wasn't calculated.", "On the potential's vacancy and saddle, r²SCAN found forces of 0.13 eV/Å (rms). Relaxing them in r²SCAN moved atoms by up to 0.05 Å. That took 1 step for the vacancy and 1 step for the saddle.", "Joining hops into one network in all three directions takes 0.74 eV, by a calculation that rests partly on structures which only the potential relaxed.", "In the supercell the potential has 0.88 eV for the saddle that limits its own easiest path, and on the same structures, with no atom moved, a second potential, PET-OMat, has 0.77 eV.", "The search follows a limited number of forms and hops, and can miss a lower path. Of 8 candidate hops, 3 were followed to a saddle."]}, "run_times": {"this_property": ["The learned potential PET-MAD, relaxations and nudged elastic bands for a vacancy's hops (79 atoms, at least 3 paths, minima and saddles relaxed again with 319 atoms): 5.7 min on 16 vCPUs (AMD EPYC).", "The learned potential PET-MAD, finite-difference Hessian to precondition DFT's steps, 5 runs (79 atoms): 82 s to 2.3 min each on 4 vCPUs (AMD EPYC), summing to 9.7 min.", "r²SCAN single point, 10 runs (79 atoms, 1 k-point, charged cell): 48 to 76 s each on 4 vCPUs (Intel Xeon), summing to 10 min.", "Together these used 2.8 vCPU-hours."]}}